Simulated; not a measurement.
{"formula": "CuMg2O3", "space_group": "C2/m", "property": "surface energy and band edges", "of": {"face": "(2 0 -1)", "termination": "O, with Mg at 0.11 Å beneath it as cut"}, "method": {"name": "r²SCAN on a slab, with HSE06 for the band edges that are marked so", "program": "dft", "known_error": "Magnets with a gap are untested, and on ten faces of other crystals ionisation energies were on average 0.8 eV too low in r²SCAN and 0.4 eV off in HSE06, and up to 1.7 and 1.1 too low."}, "notes": ["The slab was started in the crystal's magnetic order, and no other was tried at the face.", "The band edges are the crystal's own, and leave out the face's states in the gap.", "The moments are sizes, for each element's outermost atoms, however deep those lie. Each is within a sphere whose radius is about 0.4 of its atom's shortest bond, so a change in that bond at the face changes the value by that alone.", "The cut breaks 19.6 Mg–O (2.03 to 2.11 Å) and 9.8 Cu–O (1.98 Å) bonds per nm², for the two new faces together.", "The slab's atoms weren't shaken in DFT, so any distortion that orders the orbitals at the face may have been missed. In our tests with a U on six faces whose ions have a choice of orbitals, shaking lowered two surface energies, by 12 and 23%.", "The slab is bare and stoichiometric. A learned potential (PET-OMat) chose its cut and starting positions, from which r²SCAN relaxed it, with its middle held. A reconstruction may have been missed.", "The remaining notes are on the crystal's structure and ground state.", "r²SCAN can choose the wrong magnetic order, or give one to a crystal that really has none."], "caution": "The crystal's structure or ground state is in some doubt; see the notes after the results.", "values": {"surface_energy_J_per_m2": 1.35, "ionisation_energy_eV": 4.18, "electron_affinity_eV": 3.15, "ionisation_energy_hse06_eV": 5.36, "electron_affinity_hse06_eV": 1.9, "gap_at_face_eV": 0.65, "empty_surface_states_below_conduction_bottom_eV": 0.39, "tensile_surface_stress_averaged_over_directions_N_per_m": 4.5, "outer_atoms_move_out_from_slab_middle_A": {"O": -0.09}, "moment_within_spheres_of_topmost_atoms_μB": {"Cu": 0.57}, "their_moment_within_spheres_in_the_crystal_μB": {"Cu": 0.59}}, "structure": {"cell": {"a": 9.27, "b": 4.115, "c": 3.043, "beta": 102.52}, "sites": [["Cu", "2a", 0, 0, 0], ["Mg", "4i", 0.3323, 0, 0.3323], ["O", "2b", 0, 0.5, 0], ["O", "4i", 0.1732, 0, 0.7184]], "relaxed_in": "r²SCAN", "starting_structure": "a calculated one from the Open Quantum Materials Database", "slab": {"atoms": 72, "thickness_A": 16.6, "surface_cell": {"a": 5.37, "b": 7.92, "gamma": 106.3}}}, "ground_state": {"method": "r²SCAN", "program": "dft", "energy_above_hull_meV_per_atom": 60, "magnetic_order": "antiferromagnetic"}, "notes_on_the_results": {"notes": ["The remaining notes are on the crystal's structure and ground state.", "The crystal's relaxation began in space group Immm with 6 atoms in the primitive cell, and didn't keep that symmetry.", "Against the structure on which the magnetic orders were first compared, the lowest one's relaxation strains the crystal by up to 7.3% and shifts atoms by up to 0.14 Å.", "Without a U, the gap in r²SCAN of a compound with moments on an open d shell can be several times too narrow."]}, "run_times": {"this_property": ["The learned potential PET-OMat, first guess at the structure, which DFT may not use (24 atoms): 13 s on 4 vCPUs (AMD EPYC).", "The learned potential PET-OMat, screening and relaxations of candidate slabs, 4 runs: from 58 s (at most 96 atoms, 1 face) to 5.4 min (at most 200 atoms, 8 faces) on 16 vCPUs (AMD EPYC), summing to 11 min.", "r²SCAN relaxation in a fixed cell, 6 runs (spin-polarised, cell with vacuum): from 27 s (48 atoms, 9 k-points, 6 steps) to 2.2 min (144 atoms, 4 k-points, 5 steps) on 16 vCPUs (AMD EPYC), summing to 6.4 min.", "r²SCAN single point, 12 runs (spin-polarised): from 12 s (24 atoms, 72 k-points) to 2.5 min (144 atoms, 9 k-points, cell with vacuum) on 16 vCPUs (AMD EPYC), summing to 10 min.", "r²SCAN single point with band energies, 4 runs (spin-polarised): from 7 s (24 atoms, 36 k-points, bands at 1 k-point) to 5.0 min (144 atoms, 9 k-points, bands at 17 k-points, cell with vacuum) on 16 vCPUs (AMD EPYC), summing to 10 min.", "HSE06 single point with band energies (24 atoms, 36 k-points, bands at 7 k-points, spin-polarised): 56 s on 16 vCPUs (AMD EPYC).", "HSE06 single point, 3 runs (spin-polarised, cell with vacuum): from 2.0 min (72 atoms, 4 k-points) to 5.0 min (96 atoms, 4 k-points) on 16 vCPUs (AMD EPYC), summing to 11 min.", "Together these used 13 vCPU-hours.", "These runs were for 3 cuts of its faces together."]}}